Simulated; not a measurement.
{"formula": "Ba2AlNbS6", "space_group": "R-3m", "property": "effective masses", "method": {"name": "r²SCAN without spin–orbit coupling or phonons, as the bare bands' conductivity masses, averaged over each edge's carriers at 300 K", "program": "The DFT code and BoltzTraP2 26.3.1"}, "notes": ["A carrier's mass is the harmonic mean over directions.", "The distance to the next band is the least at one k-point, among the states within 0.1 eV of the edge."], "caution": "Some of these results are doubtful; see the notes after them.", "values": {"electron_mass_mₑ": 0.46, "electron_masses_by_direction_mₑ": {"in the ab plane": 0.6, "along c": 0.32}, "electron_density_of_states_mass_mₑ": 0.43, "effective_density_of_conduction_states_at_300_K_per_cm3": 7.2e+18, "conduction_bottom_at": "Γ", "distance_to_the_next_conduction_band_eV": 0.4, "hole_mass_mₑ": 0.68, "hole_masses_by_direction_mₑ": {"in the ab plane": 0.56, "along c": 1.2}, "hole_density_of_states_mass_mₑ": 0.69, "effective_density_of_valence_states_at_300_K_per_cm3": 1.4e+19, "valence_top_at": "Γ", "distance_to_the_next_valence_band_eV": 0.25}, "structure": {"cell": {"a": 6.845, "c": 34.126}, "sites": [["Ba", "6c", 0, 0, 0.1239], ["Ba", "6c", 0, 0, 0.2922], ["Al", "3a", 0, 0, 0], ["Al", "3b", 0, 0, 0.5], ["Nb", "6c", 0, 0, 0.414], ["S", "18h", 0.1638, 0.8362, 0.0405], ["S", "18h", 0.1635, 0.8365, 0.4583]], "relaxed_in": "r²SCAN", "starting_structure": "a calculated one from the Alexandria database"}, "ground_state": {"method": "r²SCAN", "program": "dft", "energy_above_hull_meV_per_atom": 87, "magnetic_order": "none"}, "notes_on_the_results": {"notes": ["The gap of these bands, 0.38 eV, is well under HSE06's with spin–orbit coupling, 0.82, so their edges may be other states than the real ones, or have other shapes.", "The remaining notes are on the crystal's structure and ground state.", "In r²SCAN, a gap as narrow as this crystal's is often half the real one, or less."], "on_the_method": {"known_error": "These bands' gap is far from HSE06's, which our tests don't cover, and a light band's mass can then be off by a factor of two or more."}}, "run_times": {"this_property": ["r²SCAN single point with band energies, 6 runs (20 atoms, 50 k-points): from 11 s (bands at 16 k-points) to 29 s (bands at 320 k-points) on 16 vCPUs (AMD EPYC), summing to 2.0 min.", "BoltzTraP2, band interpolation and Boltzmann transport (20 atoms, 10 bands, 265 irreducible k-points): 6 s on 4 vCPUs (AMD EPYC).", "Together these used 32 vCPU-minutes."]}}